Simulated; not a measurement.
{"material": "amorphous Zr₀.₇Ti₀.₃O₂ on GaP", "family": "amorphous insulators on silicon, germanium and other cubic channels", "design": {"channel": "GaP", "host": "Zr", "guest": "Ti", "share": 0.3, "nitrogen": 0}, "what": "one cell of amorphous Zr₀.₇Ti₀.₃O₂", "formula": "Ti10Zr23O66", "method": "Quenched from the melt with the learned potential PET-MAD, which also gave the vibrations, and relaxed with its cell in r²SCAN (our DFT code). The gap with vibrations is from one snapshot, so its difference from the gap at rest is noisy. A gap is at Γ. It passes over one filled level for every 20 anions, and up to as many empty ones that are spread over fewer than ten atoms. The optical permittivity is from r²SCAN in VASP.", "check_against_measurements": {"summary": "This method failed its check, against internal photoemission from one group on 12 channels and photoemission from seven groups on silicon. Between channels, a change in the insulator's conduction edge over the channel's valence edge was 0.68 eV off (root mean square), where 0.5 was allowed and predicting no change gives 0.70. A change of insulator was 0.69 eV off for electrons, against 0.64, and 0.87 for holes, against 0.92. Without silica, both were about twice as far off as predicting no change. Against internal photoemission, the conduction edges of insulators other than silica lay 0.5 eV too low on silicon, on average, and 0.5 eV too high on germanium. Barriers for holes were 0.7 eV too high on average, and Al₂O₃'s and HfO₂'s on silicon 0.9 to 2.3 eV too high. Nine of the alloy channels weren't compared, SiGe among them. The channel's gap, which the barrier for electrons subtracts, is unchecked, as are the density, the permittivity and the bonds.", "properties": {}}, "caveats": ["By our own rule, a cell is partly crystallised if its cations' strongest Bragg peak is over half a perfect crystal's. Glassy ones have 0.15 to 0.4 of it, and some lie between.", "The hybrid's gaps of these glasses can miss those of real films by about 2 eV either way. Silica's is 9.9 eV against a measured 8.9 (Afanas'ev and Stesmans, 2000)."], "quench_ps": 14.1, "partly_crystallised": false, "density_g_cm3": 5.026, "optical_permittivity_zz": 4.919, "gap_ev": {"r2scan": 3.675, "hse06": 4.908, "dielectric_dependent_pbe0": 5.218, "dielectric_dependent_pbe0_with_vibrations": 4.867}, "cations": {"Ti": {"anions_around": 5.8, "median_bond_angstrom": 1.933}, "Zr": {"anions_around": 6.87, "median_bond_angstrom": 2.155}}, "largest_force_left_ev_angstrom": 0.029, "structure_from_learned_potential": {"lattice_angstrom": [[10.626, 0.0, 0.0], [0.0, 10.626, 0.0], [0.0, 0.0, 10.626]], "sites_fractional": [["O", 0.0725, 0.559, 0.1751], ["Ti", 0.2069, 0.8248, 0.5186], ["Zr", 0.748, 0.4383, 0.4127], ["O", 0.7205, 0.2284, 0.958], ["O", 0.1031, 0.6943, 0.4849], ["O", 0.3669, 0.758, 0.4945], ["O", 0.3893, 0.5304, 0.3601], ["Ti", 0.3122, 0.8825, 0.1916], ["O", 0.2752, 0.5687, 0.6552], ["O", 0.355, 0.7231, 0.8809], ["Zr", 0.3109, 0.0193, 0.7299], ["O", 0.446, 0.9246, 0.2922], ["O", 0.412, 0.1176, 0.8784], ["O", 0.9465, 0.1291, 0.9453], ["O", 0.8732, 0.0875, 0.4505], ["Zr", 0.2117, 0.5979, 0.3172], ["O", 0.0937, 0.9606, 0.483], ["O", 0.5783, 0.3234, 0.3658], ["Zr", 0.3872, 0.5622, 0.0077], ["O", 0.8935, 0.8479, 0.3981], ["O", 0.5447, 0.1146, 0.5103], ["Zr", 0.6053, 0.9377, 0.148], ["O", 0.0212, 0.3785, 0.9259], ["O", 0.7136, 0.7331, 0.8046], ["Zr", 0.7038, 0.5777, 0.0812], ["O", 0.6618, 0.9401, 0.3726], ["O", 0.2824, 0.446, 0.1555], ["O", 0.0301, 0.2964, 0.167], ["Zr", 0.5271, 0.2953, 0.9355], ["O", 0.1446, 0.476, 0.4419], ["Ti", 0.1161, 0.6805, 0.058], ["Zr", 0.4291, 0.3544, 0.2553], ["O", 0.3224, 0.9947, 0.5282], ["O", 0.0005, 0.0846, 0.6836], ["O", 0.8085, 0.4118, 0.0741], ["O", 0.6275, 0.4882, 0.5722], ["O", 0.0805, 0.7782, 0.9116], ["Zr", 0.45, 0.5859, 0.5509], ["O", 0.8902, 0.9035, 0.8728], ["O", 0.101, 0.2166, 0.4742], ["O", 0.4255, 0.2113, 0.1056], ["Zr", 0.9841, 0.5693, 0.5754], ["Ti", 0.5592, 0.2788, 0.5872], ["O", 0.6549, 0.4742, 0.8751], ["O", 0.7098, 0.7816, 0.1694], ["Zr", 0.0274, 0.9309, 0.2942], ["Ti", 0.9108, 0.7256, 0.8274], ["O", 0.2509, 0.1917, 0.6809], ["Zr", 0.9268, 0.2376, 0.5688], ["Zr", 0.2286, 0.3551, 0.5606], ["O", 0.5347, 0.4409, 0.1008], ["Zr", 0.7798, 0.0691, 0.8409], ["O", 0.9114, 0.7656, 0.6501], ["O", 0.6886, 0.1061, 0.1868], ["Zr", 0.8491, 0.2235, 0.1275], ["O", 0.0726, 0.3594, 0.6741], ["O", 0.8653, 0.6211, 0.9645], ["O", 0.4172, 0.3863, 0.5832], ["O", 0.7322, 0.269, 0.5359], ["O", 0.2033, 0.2504, 0.9832], ["Zr", 0.8398, 0.4027, 0.8782], ["Ti", 0.1204, 0.3931, 0.0753], ["O", 0.5947, 0.7358, 0.4867], ["Zr", 0.0815, 0.2185, 0.8162], ["O", 0.9489, 0.0437, 0.1654], ["Ti", 0.307, 0.1167, 0.0114], ["O", 0.5767, 0.2494, 0.7485], ["Zr", 0.5041, 0.9108, 0.495], ["Ti", 0.6693, 0.5773, 0.7345], ["O", 0.5522, 0.6704, 0.0058], ["Ti", 0.2152, 0.6698, 0.7817], ["Zr", 0.0325, 0.9593, 0.9938], ["Zr", 0.9124, 0.9414, 0.585], ["O", 0.3216, 0.2531, 0.3889], ["O", 0.0273, 0.817, 0.1386], ["O", 0.7006, 0.5648, 0.2717], ["O", 0.8322, 0.6136, 0.4633], ["Zr", 0.7372, 0.7454, 0.3622], ["O", 0.8074, 0.2844, 0.3], ["O", 0.2795, 0.7036, 0.1313], ["Zr", 0.5367, 0.8092, 0.8615], ["O", 0.8654, 0.2558, 0.7583], ["O", 0.1921, 0.5614, 0.9487], ["O", 0.2039, 0.8046, 0.3177], ["O", 0.218, 0.9721, 0.0722], ["Ti", 0.2257, 0.1108, 0.4269], ["O", 0.9196, 0.408, 0.4891], ["O", 0.1724, 0.0427, 0.8651], ["O", 0.8395, 0.5262, 0.7205], ["O", 0.4783, 0.9175, 0.7066], ["O", 0.2044, 0.0377, 0.2801], ["O", 0.4025, 0.4206, 0.8881], ["O", 0.214, 0.8361, 0.6944], ["Zr", 0.6978, 0.1366, 0.3829], ["O", 0.5127, 0.6531, 0.7184], ["O", 0.651, 0.9586, 0.9473], ["O", 0.0496, 0.6182, 0.7541], ["O", 0.7535, 0.0048, 0.6691], ["O", 0.4419, 0.9033, 0.0567]]}, "structure_after_r2scan": {"lattice_angstrom": [[10.879, -0.148, 0.279], [-0.148, 10.483, -0.193], [0.279, -0.193, 10.538]], "sites_fractional": [["O", 0.0737, 0.568, 0.1812], ["Ti", 0.2117, 0.824, 0.5167], ["Zr", 0.7517, 0.4358, 0.4105], ["O", 0.7159, 0.2229, 0.9549], ["O", 0.1063, 0.6931, 0.481], ["O", 0.3722, 0.7553, 0.5099], ["O", 0.3912, 0.5306, 0.3632], ["Ti", 0.3183, 0.8905, 0.192], ["O", 0.2741, 0.564, 0.6574], ["O", 0.3508, 0.7215, 0.8766], ["Zr", 0.3092, 0.0197, 0.7303], ["O", 0.4536, 0.9279, 0.2899], ["O", 0.4054, 0.1213, 0.8756], ["O", 0.9435, 0.1307, 0.9463], ["O", 0.8818, 0.0819, 0.4424], ["Zr", 0.2187, 0.5946, 0.3157], ["O", 0.0969, 0.9577, 0.4876], ["O", 0.5792, 0.3222, 0.3631], ["Zr", 0.3821, 0.5624, 0.005], ["O", 0.8982, 0.8434, 0.3947], ["O", 0.5464, 0.1129, 0.5059], ["Zr", 0.6066, 0.9295, 0.1453], ["O", 0.0134, 0.3792, 0.9288], ["O", 0.7123, 0.731, 0.8035], ["Zr", 0.6897, 0.5776, 0.0817], ["O", 0.6668, 0.9325, 0.3709], ["O", 0.2801, 0.4521, 0.1595], ["O", 0.0209, 0.3066, 0.1646], ["Zr", 0.5302, 0.2952, 0.9324], ["O", 0.1485, 0.4717, 0.4427], ["Ti", 0.1212, 0.6898, 0.0669], ["Zr", 0.4349, 0.3595, 0.2608], ["O", 0.3248, 0.9915, 0.528], ["O", 0.989, 0.0818, 0.6876], ["O", 0.7988, 0.4134, 0.0751], ["O", 0.6286, 0.4834, 0.5712], ["O", 0.0772, 0.7752, 0.9197], ["Zr", 0.4549, 0.5864, 0.554], ["O", 0.8936, 0.8998, 0.8813], ["O", 0.1013, 0.2118, 0.4727], ["O", 0.4189, 0.2176, 0.1061], ["Zr", 0.981, 0.5723, 0.57], ["Ti", 0.5579, 0.2834, 0.5819], ["O", 0.6552, 0.4684, 0.8794], ["O", 0.7093, 0.773, 0.1653], ["Zr", 0.019, 0.9611, 0.3027], ["Ti", 0.9089, 0.7228, 0.8293], ["O", 0.2444, 0.1892, 0.6732], ["Zr", 0.9262, 0.2397, 0.5667], ["Zr", 0.2297, 0.3631, 0.5633], ["O", 0.5302, 0.4459, 0.102], ["Zr", 0.7868, 0.0646, 0.8404], ["O", 0.9151, 0.7616, 0.6509], ["O", 0.6922, 0.0993, 0.1838], ["Zr", 0.8447, 0.2278, 0.1178], ["O", 0.0684, 0.3565, 0.6736], ["O", 0.8542, 0.6174, 0.9602], ["O", 0.4176, 0.3866, 0.5837], ["O", 0.7333, 0.2652, 0.5328], ["O", 0.1971, 0.2596, 0.9779], ["Zr", 0.8414, 0.4097, 0.8779], ["Ti", 0.117, 0.4009, 0.0733], ["O", 0.5954, 0.731, 0.4861], ["Zr", 0.0763, 0.2183, 0.8129], ["O", 0.9493, 0.0545, 0.1647], ["Ti", 0.2994, 0.1316, 0.0128], ["O", 0.5709, 0.2542, 0.7423], ["Zr", 0.5048, 0.9076, 0.4968], ["Ti", 0.6686, 0.5723, 0.7379], ["O", 0.5449, 0.671, 0.0028], ["Ti", 0.21, 0.6706, 0.786], ["Zr", 0.036, 0.9626, 0.9958], ["Zr", 0.9122, 0.9344, 0.5831], ["O", 0.3238, 0.2539, 0.3938], ["O", 0.0441, 0.8336, 0.1537], ["O", 0.6979, 0.5599, 0.2741], ["O", 0.8329, 0.6132, 0.4601], ["Zr", 0.7404, 0.7414, 0.3594], ["O", 0.8091, 0.2796, 0.2986], ["O", 0.2798, 0.7105, 0.1254], ["Zr", 0.5319, 0.8105, 0.8607], ["O", 0.8593, 0.2561, 0.7558], ["O", 0.1889, 0.5607, 0.9502], ["O", 0.2387, 0.798, 0.3283], ["O", 0.2282, 0.9779, 0.0637], ["Ti", 0.2296, 0.1104, 0.4369], ["O", 0.9206, 0.4067, 0.4846], ["O", 0.1629, 0.0447, 0.8616], ["O", 0.836, 0.5262, 0.7175], ["O", 0.4746, 0.9178, 0.7055], ["O", 0.2094, 0.0338, 0.2833], ["O", 0.4053, 0.4149, 0.889], ["O", 0.213, 0.8353, 0.6979], ["Zr", 0.704, 0.1293, 0.3819], ["O", 0.5158, 0.6464, 0.7249], ["O", 0.652, 0.9551, 0.9442], ["O", 0.0461, 0.6167, 0.752], ["O", 0.7536, 0.994, 0.6685], ["O", 0.4473, 0.8976, 0.0544]]}, "run_times": ["r²SCAN and HSE06 on the channel's crystal in our DFT code (8 atoms): 15 s on 16 vCPUs (AMD EPYC).", "melt, quench and vibrations of the glass with PET-MAD, 6 runs (99 atoms): 1,515 to 1,631 s each on 4 vCPUs (AMD EPYC).", "r²SCAN relaxation of the glass in our DFT code, 6 runs (99 atoms): 95 to 451 s each on 16 vCPUs (AMD EPYC, Intel Xeon).", "levels of the glass in our DFT code, once with HSE06 and twice with dielectric-dependent PBE0, 6 runs (99 atoms): 178 to 382 s each on 16 vCPUs (AMD EPYC, Intel Xeon).", "melt and quench of the insulator on the channel with PET-MAD, 10 runs (220 atoms): 742 to 2,290 s each on 16 vCPUs (AMD EPYC, Intel Xeon).", "r²SCAN relaxation of the stack in our DFT code, 10 runs (220 atoms): 167 to 318 s each on 16 vCPUs (AMD EPYC, Intel Xeon)."]}